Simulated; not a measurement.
{"material": "amorphous C₅₈H₂₃Si₁₃N₆ at 2.253 g/cm³", "family": "covalent amorphous films", "design": {"base": "C", "second": "N", "second_percent": 6, "third": "Si", "third_percent": 13, "fourth": "H", "fourth_percent": 23, "packing": 82}, "nominal_atomic_percent": {"C": 58.0, "H": 23.0, "N": 6.0, "Si": 13.0}, "method": "One cell of this glass, which learned potentials quenched from the melt and DFT then relaxed. One cell's values scatter about the glass's. Springs hindered gas molecules from forming while it was hot, and where there is Si they also hinder any O from bonding to C or H. The density is an input. So fast a quench leaves far more dangling bonds than a real film has, and the composition may really crystallise or unmix. VASP then calculated the cells in r²SCAN+rVV10 at one k-point, without spin. A cell counts as relaxed if no force is over 0.15 eV/Å. A learned potential proposes how the ions follow a strain or a field, and directions in which it slides are pinned. That can leave one cell's modulus a fifth too high. The moduli are Voigt's averages, an upper bound. Neighbours are counted within 0.4 Å of the sum of their covalent radii but not across four-membered rings, and their means are over the atoms other than hydrogen. The mean bond length averages each kind of bond's median, and leaves out bonds to hydrogen. The formation energy is from the elements' crystals and molecules, whose runs had their own cutoff and k-meshes, with no correction. The electrons' responses are plain r²SCAN's. The spectrum is of independent electrons on a finer mesh, with the empty bands raised by HSE06's shift. The index is at 633 nm, from ε∞ in a finite field, with that spectrum's dispersion. A defect's absorption can pull a cell's index below √ε∞.", "check_against_measurements": {"summary": "Against measurements on deposited films, at their measured densities, this method's mean error, and its root-mean-square error in a change, were: Young's modulus 15% high and 31% (9 cases, and 4 with no value); index 31% high and 76% (10 cases, and 7 with no value); dielectric constant κ 4% low and 23% (13 cases, and 1 with no value). Over amorphous materials of all sorts, they were 1% high and 2% for 50 bond lengths, and 1% high and 13% for 53 coordination numbers. The index did no better than predicting no change. No formation energy or thermal conductivity was compared.", "properties": {"Young's modulus": {"bar": "missed, with an error in a change of 31%, against a bar of 22% and 143% for predicting no change", "least_change_taken_as_resolved": "37%"}, "dielectric constant κ": {"bar": "missed, with an error in a change of 23%, against a bar of 15% and 40% for predicting no change", "least_change_taken_as_resolved": "27%"}, "mean bond length": {"bar": "missed, with an error in a change of 2.7% among films, against a bar of 2% and 22% for predicting no change", "least_change_taken_as_resolved": "4%"}, "mean coordination number": {"bar": "missed, with an error in a change of 13% (15% among films), against a bar of 10% and 69% for predicting no change", "least_change_taken_as_resolved": "17%"}}, "failed": {"refractive index": "an error in a change of 76%, against a bar of 3.5% and 18% for predicting no change"}}, "atoms_in_the_cell": {"C": 69, "H": 27, "N": 7, "Si": 16}, "density_g_per_cm3": 2.253, "youngs_modulus_gpa": 177.668, "mean_coordination": 3.38, "mean_bond_length_angstrom": 1.609, "formation_energy_ev_per_atom": 0.108, "pressure_gpa": 5.163, "bulk_modulus_gpa": 123.643, "shear_modulus_gpa": 70.475, "failures": [], "structure_from_the_learned_potential": {"cubic_cell_side_angstrom": 10.113, "positions_angstrom": {"C": [[1.891, 4.668, 2.303], [2.5, 7.623, 9.177], [1.694, 2.009, 5.623], [7.927, 8.368, 3.136], [8.87, 4.866, 6.351], [3.423, 8.914, 5.19], [3.796, 1.472, 4.496], [9.69, 1.109, 5.801], [0.713, 1.353, 2.372], [4.656, 5.581, 4.231], [3.996, 6.509, 4.989], [5.232, 7.436, 2.632], [9.786, 7.176, 1.137], [0.987, 7.717, 1.835], [2.588, 1.191, 9.737], [2.847, 9.943, 9.808], [0.373, 2.648, 2.08], [7.942, 9.496, 2.329], [8.962, 10.068, 5.814], [6.697, 1.792, 5.957], [0.188, 5.336, 6.315], [5.191, 0.274, 0.404], [3.309, 3.769, 5.117], [8.574, 3.414, 6.348], [9.049, 5.565, 3.858], [1.982, 9.016, 9.248], [9.566, 2.54, 5.998], [4.481, 7.898, 5.082], [3.894, 0.011, 4.542], [6.148, 3.801, 2.65], [5.419, 8.399, 3.859], [1.169, 3.628, 2.778], [0.72, 9.4, 8.826], [5.643, 6.1, 3.291], [3.531, 2.108, 0.164], [1.848, 7.147, 5.874], [9.606, 7.651, 5.89], [1.438, 3.029, 8.564], [0.78, 3.041, 5.868], [2.463, 4.758, 5.659], [9.028, 9.962, 1.326], [4.993, 9.796, 3.788], [2.157, 8.553, 5.614], [7.181, 3.035, 6.661], [0.493, 0.674, 8.677], [4.381, 4.213, 4.311], [6.896, 8.28, 4.22], [9.877, 8.985, 5.728], [0.524, 6.717, 6.119], [4.053, 9.388, 0.383], [1.151, 4.382, 6.022], [0.978, 0.78, 5.63], [9.775, 8.363, 8.753], [5.136, 3.309, 3.535], [2.963, 2.379, 5.153], [7.118, 7.927, 5.509], [2.092, 5.054, 0.954], [0.264, 0.057, 1.931], [5.704, 0.854, 3.315], [8.269, 5.703, 5.154], [1.119, 9.143, 2.178], [8.267, 7.115, 5.929], [1.456, 1.615, 9.04], [2.799, 6.135, 5.614], [6.31, 5.125, 2.427], [1.093, 9.492, 5.635], [7.219, 5.832, 1.512], [4.762, 1.676, 0.467], [4.842, 1.962, 3.7]], "H": [[4.113, 4.744, 8.333], [10.112, 5.659, 4.059], [1.595, 1.278, 3.001], [8.916, 4.54, 3.502], [5.157, 2.235, 8.048], [3.3, 3.158, 0.26], [9.688, 0.999, 8.213], [9.111, 8.47, 7.9], [7.236, 5.389, 5.022], [0.596, 3.118, 7.893], [7.283, 1.658, 5.058], [1.134, 7.158, 2.771], [6.641, 0.918, 3.888], [3.748, 9.056, 1.382], [6.776, 3.09, 2.126], [4.157, 7.384, 2.402], [2.374, 5.273, 3.067], [6.797, 0.897, 6.562], [5.472, 2.43, 0.78], [7.918, 9.922, 5.935], [2.12, 7.038, 8.337], [6.491, 6.435, 3.914], [1.216, 3.465, 3.836], [2.35, 3.219, 7.992], [6.531, 3.873, 6.38], [5.65, 1.894, 5.722], [2.025, 9.391, 2.726]], "N": [[6.461, 4.073, 9.333], [7.34, 1.079, 8.937], [7.123, 8.45, 10.092], [5.069, 6.597, 9.897], [6.111, 6.162, 7.364], [8.39, 5.949, 9.047], [5.32, 8.814, 8.024]], "Si": [[8.613, 6.71, 2.474], [7.85, 6.026, 7.429], [9.387, 3.234, 0.661], [6.553, 2.591, 8.368], [6.208, 7.255, 0.921], [7.785, 4.806, 0.106], [2.239, 6.783, 0.725], [4.306, 8.0, 9.242], [8.837, 8.53, 0.227], [9.982, 6.513, 9.412], [8.199, 1.325, 0.396], [5.69, 7.757, 6.649], [6.546, 0.501, 1.753], [5.389, 5.341, 8.738], [1.013, 4.429, 9.737], [6.324, 9.758, 9.185]]}}, "structure_relaxed_by_dft": {"cubic_cell_side_angstrom": 10.113, "positions_angstrom": {"C": [[1.94, 4.664, 2.323], [2.505, 7.61, 9.17], [1.678, 2.005, 5.619], [7.926, 8.369, 3.115], [8.866, 4.866, 6.364], [3.398, 8.917, 5.158], [3.777, 1.472, 4.487], [9.659, 1.099, 5.817], [0.715, 1.376, 2.38], [4.667, 5.582, 4.237], [4.006, 6.507, 4.985], [5.224, 7.434, 2.625], [9.812, 7.188, 1.147], [1.004, 7.734, 1.871], [2.6, 1.184, 9.734], [2.863, 9.939, 9.797], [0.367, 2.673, 2.113], [7.924, 9.482, 2.302], [8.929, 10.058, 5.825], [6.663, 1.831, 5.927], [0.19, 5.336, 6.32], [5.202, 0.278, 0.411], [3.312, 3.761, 5.121], [8.564, 3.412, 6.36], [9.039, 5.538, 3.868], [2.002, 9.014, 9.222], [9.543, 2.531, 6.019], [4.48, 7.901, 5.069], [3.884, 0.016, 4.522], [6.166, 3.799, 2.647], [5.415, 8.4, 3.854], [1.172, 3.663, 2.809], [0.734, 9.389, 8.804], [5.642, 6.093, 3.273], [3.534, 2.114, 0.186], [1.853, 7.144, 5.876], [9.604, 7.65, 5.897], [1.454, 3.021, 8.56], [0.776, 3.027, 5.88], [2.464, 4.756, 5.672], [9.046, 9.971, 1.309], [4.987, 9.799, 3.782], [2.148, 8.559, 5.587], [7.164, 3.052, 6.66], [0.506, 0.659, 8.666], [4.385, 4.206, 4.319], [6.891, 8.281, 4.203], [9.854, 8.982, 5.729], [0.532, 6.71, 6.119], [4.07, 9.383, 0.398], [1.152, 4.377, 6.034], [0.956, 0.768, 5.624], [9.795, 8.333, 8.74], [5.131, 3.31, 3.534], [2.957, 2.372, 5.158], [7.123, 7.907, 5.483], [2.154, 5.048, 0.961], [0.274, 0.073, 1.942], [5.696, 0.868, 3.301], [8.263, 5.681, 5.174], [1.127, 9.162, 2.204], [8.269, 7.1, 5.917], [1.478, 1.602, 9.018], [2.808, 6.134, 5.627], [6.315, 5.119, 2.412], [1.078, 9.497, 5.628], [7.235, 5.839, 1.509], [4.763, 1.693, 0.492], [4.826, 1.969, 3.684]], "H": [[4.089, 4.728, 8.32], [10.109, 5.634, 4.056], [1.609, 1.299, 3.001], [8.897, 4.513, 3.502], [5.152, 2.207, 8.039], [3.284, 3.163, 0.299], [9.698, 0.987, 8.2], [9.137, 8.427, 7.882], [7.227, 5.358, 5.049], [0.572, 3.131, 7.936], [7.27, 1.711, 5.036], [1.148, 7.165, 2.808], [6.613, 0.911, 3.906], [3.745, 9.06, 1.4], [6.799, 3.078, 2.14], [4.148, 7.385, 2.39], [2.447, 5.261, 3.08], [6.741, 0.919, 6.516], [5.47, 2.449, 0.824], [7.884, 9.92, 5.969], [2.162, 7.028, 8.309], [6.504, 6.41, 3.873], [1.176, 3.535, 3.875], [2.343, 3.209, 7.948], [6.515, 3.9, 6.396], [5.619, 1.956, 5.688], [2.024, 9.407, 2.771]], "N": [[6.463, 4.073, 9.326], [7.357, 1.077, 8.918], [7.128, 8.464, 10.095], [5.094, 6.588, 9.897], [6.106, 6.169, 7.372], [8.399, 5.954, 9.059], [5.319, 8.809, 8.02]], "Si": [[8.632, 6.697, 2.481], [7.843, 6.024, 7.447], [9.422, 3.255, 0.673], [6.544, 2.584, 8.365], [6.216, 7.261, 0.921], [7.788, 4.803, 0.112], [2.147, 6.77, 0.698], [4.315, 7.988, 9.259], [8.857, 8.533, 0.219], [10.003, 6.496, 9.407], [8.227, 1.337, 0.37], [5.686, 7.757, 6.637], [6.542, 0.528, 1.741], [5.371, 5.33, 8.741], [1.078, 4.418, 9.735], [6.317, 9.769, 9.177]]}}, "run_times": ["melt and quenches on learned NEPs in LAMMPS, and an anneal on PET-MAD-S 1.6, 6 runs (116 to 119 atoms): 6,453 to 7,097 s each on 4 vCPUs (AMD EPYC).", "r²SCAN+rVV10 relaxation in VASP, 5 runs (116 to 119 atoms): 419 to 567 s each on 16 vCPUs (AMD EPYC, Intel Xeon).", "r²SCAN response to a field in VASP, with no result, 2 runs: 36 to 53 s each on 16 vCPUs (Intel Xeon).", "r²SCAN+rVV10 elastic constants in VASP, 5 runs (116 to 119 atoms): 634 to 971 s each on 16 vCPUs (AMD EPYC).", "HSE06 levels in VASP, 3 runs (117 to 119 atoms): 80 to 98 s each on 16 vCPUs (AMD EPYC).", "r²SCAN optical spectrum in VASP, 3 runs (117 to 119 atoms): 273 to 535 s each on 16 vCPUs (AMD EPYC, Intel Xeon).", "r²SCAN response to a field in VASP (119 atoms): 2,428 s on 16 vCPUs (AMD EPYC).", "r²SCAN+rVV10 force constants in VASP (119 atoms): 515 s on 16 vCPUs (AMD EPYC)."]}